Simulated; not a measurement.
{"formula": "Zr5Sn", "space_group": "P-62m", "property": "electric field gradients and quadrupole couplings", "method": {"name": "r²SCAN", "program": "dft", "known_error": "In our tests on 74 crystals, 83 quadrupole couplings of various elements lay typically 10% from the measured ones, and within 25% four times in five, though small ones can be far off."}, "notes": ["The gradients are for atoms at rest. Vzz is the tensor's principal value of largest size. A coupling is the size of eQVzz/h, for the isotope's tabulated quadrupole moment Q (Stone, IAEA, INDC(NDS)-0833, 2021). A site's number counts its element's sites in the structure's order.", "Spin–orbit coupling is left out, which can move the gradients at and beside Sn. In our tests it moved some heavy elements' by next to nothing, and Bi's in Bi₂Se₃ by over half."], "caution": "Some of these results are doubtful; see the notes after them.", "structure": {"cell": {"a": 5.561, "c": 5.135}, "sites": [["Zr", "2c", "1/3", "2/3", 0], ["Zr", "3g", 0.319, 0, 0.5], ["Sn", "1a", 0, 0, 0]], "relaxed_in": "r²SCAN", "starting_structure": "a calculated one from the Alexandria database"}, "values": {"sites": {"Zr1": {"Vzz_1e21_V_per_m2": 4.07, "asymmetry": 0.0, "Vzz_axis": "along c", "isotope": "91Zr", "quadrupole_coupling_size_MHz": 17.3, "highest_NQR_line_MHz": 5.19}, "Zr2": {"Vzz_1e21_V_per_m2": -3.49, "asymmetry": 0.1, "Vzz_axis": "at right angles to c", "isotope": "91Zr", "quadrupole_coupling_size_MHz": 14.8, "highest_NQR_line_MHz": 4.44}, "Sn": {"Vzz_1e21_V_per_m2": -6.1, "asymmetry": 0.0}}}, "ground_state": {"method": "r²SCAN", "program": "dft", "energy_above_hull_meV_per_atom": 84, "magnetic_order": "none"}, "notes_on_the_results": {"notes": ["At Sn, a coarser mesh of k-points may change the gradient by up to a quarter, or by 0.04 × 10²¹ V/m² where it is small.", "The remaining notes are on the crystal's structure and ground state.", "Another structure of this formula, one from Alexandria in space group Cmmm, lies 51 meV per atom below the crystal."]}, "run_times": {"this_property": ["r²SCAN single point with electric field gradients (6 atoms, 3,600 k-points): 20 s on 16 vCPUs (Intel Xeon).", "r²SCAN single point with electric field gradients (6 atoms, 1,872 k-points): 17 s on 4 vCPUs (AMD EPYC).", "Together these used 6.5 vCPU-minutes."]}}